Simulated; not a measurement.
{"formula": "LaCuCl4", "space_group": "I4_1/amd", "property": "relaxed structure and formation energy", "method": {"name": "r²SCAN+rVV10", "program": "dft"}, "notes": ["A learned potential took the relaxation's first steps, and DFT finished it. No distortion of lower symmetry was looked for, except any that an order of spins or orbitals brings, so the crystal may be unstable against one.", "The hull is built from a list of measured and predicted phases of these elements, in the same method. Most of those were relaxed by a learned potential and then loosely by DFT, which in a few left the potential's cell as it was.", "In our tests the cohesive energies of 22 transition metals missed by 0.4 eV per atom on average, and a compound carries its elements' errors in proportion.", "The formation energy is relative to double hcp La, fcc Cu and Cl₂ molecules.", "Our list of phases has no other structure of this formula, so none was compared.", "r²SCAN binds monovalent Cu in halides too weakly against divalent Cu and the metal, by 0.3 to 0.5 eV for each Cu atom in our tests against measurement. So it makes the real CuCl, CuBr and CuI unstable, and halides with less Cu too stable.", "r²SCAN+rVV10 puts Cu's and Ag's filled d levels too high, so such a compound's gap is typically 1 to 2 eV too narrow, and can close."], "structure": {"origin_choice": 2, "cell": {"a": 8.893, "c": 8.12}, "sites": [["La", "4a", 0, 0.75, 0.125], ["Cu", "4b", 0, 0.25, 0.375], ["Cl", "16h", 0, 0.0628, 0.1856]], "relaxed_in": "r²SCAN+rVV10", "before_relaxation": {"source": "a calculated one from the Alexandria database", "space_group": "I4_1/amd", "origin_choice": 2, "cell": {"a": 8.961, "c": 8.241}, "sites": [["La", "4a", 0, 0.75, 0.125], ["Cu", "4b", 0, 0.25, 0.375], ["Cl", "16h", 0, 0.0639, 0.1823]]}}, "values": {"formation_energy_eV_per_atom": -2.043, "energy_above_hull_meV_per_atom": 82, "cohesive_energy_eV_per_atom": 4.31, "band_gap_eV": 2.28, "gap_is_direct": false, "least_direct_gap_eV": 2.31, "density_g_per_cm3": 3.56, "volume_Å3_per_atom": 26.76, "magnetic_order": "none", "dimensions_of_bonding": 3, "is_polar": false, "nearest_neighbours_Å": {"Cu–Cl": 2.27, "La–Cl": 2.82}, "neighbours": {"La": "8 Cl (4 at 2.82 and 4 at 3.02 Å)", "Cu": "4 Cl at 2.27 Å [CuCl₄ tetrahedron, angles 95 to 117°]", "Cl": "1 Cu at 2.27 Å and 2 La at 2.82 and 3.02 Å"}, "lowest_mixture_of_other_formulas": [{"formula": "LaCl3", "space_group": "P6_3/m", "share_of_atoms": 0.667, "formation_energy_eV_per_atom": -2.871, "structure_is_from": "the Materials Project"}, {"formula": "Cu3Cl4", "space_group": "I-42m", "share_of_atoms": 0.292, "formation_energy_eV_per_atom": -0.725, "structure_is_from": "OQMD"}, {"formula": "Cu", "share_of_atoms": 0.042}], "energy_above_that_mixture_meV_per_atom": 82}, "notes_on_the_results": {"notes": ["Through its 8 Cl, La shares edges with 4 La and 2 Cu, and corners with 4 Cu. Through its 4 Cl, Cu shares edges with 2 La, and corners with 4 La.", "No moments survive from a start with parallel spins.", "The band gap is indirect, from the zone-boundary point k = (1, 0, 0) to a point near k = (0, 0, 0.59). The least direct gap lies at the zone-boundary point k = (1, 0, 0). Here k is in the reciprocal axes of the conventional cell."], "on_the_method": {"known_error": "On compounds with a large volume per atom in our tests, it missed measured formation enthalpies by 0.06 eV per atom and volumes by 1.7% on average. Its competing phases and elements may have used any of our builds. Put on one zero, their energies agreed within 0.13 meV per atom in nine of ten, but about one magnetic run in fifty ended in another state."}}, "run_times": {"relaxation_and_ground_state": ["The learned potential PET-MAD, first guess at the structure, which DFT may not use (12 atoms): 12 s on 4 vCPUs (AMD EPYC).", "r²SCAN+rVV10 single point, 2 runs (12 atoms): 12 s (3×3×3 k-mesh, spin-polarised) and 19 s (5×5×5 k-mesh) on 4 vCPUs (Intel Xeon).", "r²SCAN+rVV10 relaxation (12 atoms, 3×3×3 k-mesh, 4 steps): 16 s on 4 vCPUs (Intel Xeon).", "r²SCAN+rVV10 single point with band energies (12 atoms, 3×3×3 k-mesh, bands at 38 k-points): 9 s on 16 vCPUs (Intel Xeon).", "r²SCAN+rVV10 single point with band energies (12 atoms, 3×3×3 k-mesh, bands at 18 k-points): 20 s on 4 vCPUs (Intel Xeon).", "Together these used 7.7 vCPU-minutes."]}}